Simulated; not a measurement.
{"material": "amorphous Zn₀.₉Ge₀.₁O₁.₁ on GaN", "family": "amorphous insulators on GaN and silicon carbide", "design": {"channel": "GaN", "host": "Zn", "guest": "Ge", "share": 0.1, "nitrogen": 0}, "what": "one periodic stack of amorphous Zn₀.₉Ge₀.₁O₁.₁ and GaN(0001), with two interfaces", "formula": "Ga120Zn62Ge7H18N120O85", "method": "Quenched from the melt with the learned potential PET-MAD, and partly relaxed in r²SCAN with the channel's inner planes held. The barriers use this stack's line-up, HSE06 edges for the channel, and dielectric-dependent PBE0 edges for the vibrating glass. The channel is two mirrored halves, whose backs are capped with hydrogen and face each other across a gap.", "check_against_measurements": {"summary": "Barriers for holes were compared with 18 photoemission values from three groups, mostly of simple oxides on GaN. A change of insulator within one group's values was 0.63 eV off, against 1.03 eV for predicting no change, but among the metal oxides alone it was hardly better than predicting no change. Barriers for electrons failed the same check (1.6 eV off, no better than no change), and oxynitrides, the interface's own dipole and the other properties are unchecked.", "properties": {"barrier for holes": {"bar": "missed, with an error in a change of 0.63 eV, where 0.5 was allowed and predicting no change gives 1.03", "least_change_taken_as_resolved": "0.65 eV"}}, "failed": {"barrier for electrons": "an error in a change of 1.63 eV, against a bar of 0.50 and 1.60 for predicting no change"}}, "known_limit": "Against 12 measured cases on GaN and SiC, ten of this method's conduction edges were within about 0.8 eV, as often high as low. MgO's was about 3 eV too low, and that of an oxide of Al and Ti 1.5 eV too high. So a change in the barrier for electrons between insulators was no better than predicting none.", "caveats": ["By our own rule, a cell is partly crystallised if its cations' strongest Bragg peak is over half a perfect crystal's. Glassy ones have 0.15 to 0.4 of it, and some lie between.", "The hybrid's gaps of these glasses can miss those of real films by about 2 eV either way. Silica's is 9.9 eV against a measured 8.9 (Afanas'ev and Stesmans, 2000), and MgO's barriers on GaN are 2.3 eV for holes and 0.1 for electrons, against a measured 1.2 and 2.8 (Supardan and colleagues, 2019)."], "against_photoemission": "This very pair wasn't compared. In the check's ZnO on GaN, the barrier for holes is 0.71 eV below one group's measured value. This design may miss by another amount.", "quench_ps": 15.0, "partly_crystallised": false, "strongest_bragg_peak_of_the_cations": 0.352, "barriers_ev": {"electrons": -0.133, "holes": 0.38}, "r2scan_gap_at_one_k_point_ev": 1.626, "largest_force_left_ev_angstrom": 0.104, "structure_from_learned_potential": {"lattice_angstrom": [[9.567, 5.524, 0.0], [-9.567, 5.524, 0.0], [0.0, 0.0, 49.378]], "sites_fractional": [["Ga", 0.0036, 0.5025, 0.5682], ["Ga", 0.1671, 0.8356, 0.5677], ["Ga", 0.9992, 0.0011, 0.5669], ["Ga", 0.1709, 0.3339, 0.5678], ["Ga", 0.3356, 0.6671, 0.5696], ["Ga", 0.3357, 0.166, 0.5683], ["Ga", 0.5, 0.4975, 0.5697], ["Ga", 0.6661, 0.8284, 0.5677], ["Ga", 0.5021, 0.9949, 0.567], ["Ga", 0.6705, 0.332, 0.5685], ["Ga", 0.8339, 0.6628, 0.5661], ["Ga", 0.8387, 0.1704, 0.5691], ["N", 0.1699, 0.6693, 0.5558], ["N", 0.3355, 0.9998, 0.5551], ["N", 0.1688, 0.1665, 0.5551], ["N", 0.3359, 0.5011, 0.5557], ["N", 0.5003, 0.8281, 0.5546], ["N", 0.5027, 0.3328, 0.5559], ["N", 0.6656, 0.6619, 0.5549], ["N", 0.8318, 0.0002, 0.5554], ["N", 0.6696, 0.165, 0.5555], ["N", 0.8361, 0.4967, 0.5545], ["N", 0.0004, 0.8343, 0.5547], ["N", 0.0045, 0.3357, 0.5555], ["Ga", 0.1675, 0.667, 0.516], ["Ga", 0.3336, 0.0002, 0.5156], ["Ga", 0.1673, 0.1669, 0.5155], ["Ga", 0.3342, 0.5007, 0.5161], ["Ga", 0.4997, 0.8321, 0.5155], ["Ga", 0.5006, 0.3337, 0.5161], ["Ga", 0.6658, 0.6657, 0.5156], ["Ga", 0.8327, 0.0002, 0.5158], ["Ga", 0.6674, 0.1667, 0.5159], ["Ga", 0.8336, 0.499, 0.5153], ["Ga", 0.0003, 0.8336, 0.5153], ["Ga", 0.0004, 0.3335, 0.5158], ["N", 0.0, 0.5, 0.5027], ["N", 0.1667, 0.8333, 0.5027], ["N", 0.0, 0.0, 0.5027], ["N", 0.1667, 0.3333, 0.5027], ["N", 0.3333, 0.6667, 0.5027], ["N", 0.3333, 0.1667, 0.5027], ["N", 0.5, 0.5, 0.5027], ["N", 0.6667, 0.8333, 0.5027], ["N", 0.5, 0.0, 0.5027], ["N", 0.6667, 0.3333, 0.5027], ["N", 0.8333, 0.6667, 0.5027], ["N", 0.8333, 0.1667, 0.5027], ["Ga", 0.0, 0.5, 0.463], ["Ga", 0.1667, 0.8333, 0.463], ["Ga", 0.0, 0.0, 0.463], ["Ga", 0.1667, 0.3333, 0.463], ["Ga", 0.3333, 0.6667, 0.463], ["Ga", 0.3333, 0.1667, 0.463], ["Ga", 0.5, 0.5, 0.463], ["Ga", 0.6667, 0.8333, 0.463], ["Ga", 0.5, 0.0, 0.463], ["Ga", 0.6667, 0.3333, 0.463], ["Ga", 0.8333, 0.6667, 0.463], ["Ga", 0.8333, 0.1667, 0.463], ["N", 0.1667, 0.6667, 0.4501], ["N", 0.3333, 1.0, 0.4501], ["N", 0.1667, 0.1667, 0.4501], ["N", 0.3333, 0.5, 0.4501], ["N", 0.5, 0.8333, 0.4501], ["N", 0.5, 0.3333, 0.4501], ["N", 0.6667, 0.6667, 0.4501], ["N", 0.8333, 1.0, 0.4501], ["N", 0.6667, 0.1667, 0.4501], ["N", 0.8333, 0.5, 0.4501], ["N", 0.0, 0.8333, 0.4501], ["N", 1.0, 0.3333, 0.4501], ["Ga", 0.1667, 0.6667, 0.4104], ["Ga", 0.3333, 1.0, 0.4104], ["Ga", 0.1667, 0.1667, 0.4104], ["Ga", 0.3333, 0.5, 0.4104], ["Ga", 0.5, 0.8333, 0.4104], ["Ga", 0.5, 0.3333, 0.4104], ["Ga", 0.6667, 0.6667, 0.4104], ["Ga", 0.8333, 1.0, 0.4104], ["Ga", 0.6667, 0.1667, 0.4104], ["Ga", 0.8333, 0.5, 0.4104], ["Ga", 0.0, 0.8333, 0.4104], ["Ga", 1.0, 0.3333, 0.4104], ["N", 0.0, 0.5, 0.3975], ["N", 0.1667, 0.8333, 0.3975], ["N", 0.0, 0.0, 0.3975], ["N", 0.1667, 0.3333, 0.3975], ["N", 0.3333, 0.6667, 0.3975], ["N", 0.3333, 0.1667, 0.3975], ["N", 0.5, 0.5, 0.3975], ["N", 0.6667, 0.8333, 0.3975], ["N", 0.5, 0.0, 0.3975], ["N", 0.6667, 0.3333, 0.3975], ["N", 0.8333, 0.6667, 0.3975], ["N", 0.8333, 0.1667, 0.3975], ["Ga", 0.0, 0.5, 0.3578], ["Ga", 0.1667, 0.8333, 0.3578], ["Ga", 0.0, 0.0, 0.3578], ["Ga", 0.1667, 0.3333, 0.3578], ["Ga", 0.3333, 0.6667, 0.3578], ["Ga", 0.3333, 0.1667, 0.3578], ["Ga", 0.5, 0.5, 0.3578], ["Ga", 0.6667, 0.8333, 0.3578], ["Ga", 0.5, 0.0, 0.3578], ["Ga", 0.6667, 0.3333, 0.3578], ["Ga", 0.8333, 0.6667, 0.3578], ["Ga", 0.8333, 0.1667, 0.3578], ["N", 0.1667, 0.6667, 0.3449], ["N", 0.3333, 1.0, 0.3449], ["N", 0.1667, 0.1667, 0.3449], ["N", 0.3333, 0.5, 0.3449], ["N", 0.5, 0.8333, 0.3449], ["N", 0.5, 0.3333, 0.3449], ["N", 0.6667, 0.6667, 0.3449], ["N", 0.8333, 1.0, 0.3449], ["N", 0.6667, 0.1667, 0.3449], ["N", 0.8333, 0.5, 0.3449], ["N", 0.0, 0.8333, 0.3449], ["N", 1.0, 0.3333, 0.3449], ["H", 0.3333, 1.0, 0.3242], ["H", 0.1667, 0.1667, 0.3242], ["H", 0.3333, 0.5, 0.3242], ["H", 0.5, 0.8333, 0.3242], ["H", 0.6667, 0.6667, 0.3242], ["H", 0.6667, 0.1667, 0.3242], ["H", 0.8333, 0.5, 0.3242], ["H", 0.0, 0.8333, 0.3242], ["H", 1.0, 0.3333, 0.3242], ["Ga", 0.0024, 0.5006, 0.0018], ["Ga", 0.166, 0.8327, 0.0009], ["Ga", 0.9985, 0.0006, 0.0017], ["Ga", 0.1679, 0.3344, 0.0009], ["Ga", 0.332, 0.6689, 0.9999], ["Ga", 0.3349, 0.1678, 0.9999], ["Ga", 0.5002, 0.5013, 0.0003], ["Ga", 0.6631, 0.8298, 0.0001], ["Ga", 0.4995, 0.0015, 0.0007], ["Ga", 0.6655, 0.3356, 0.9999], ["Ga", 0.8352, 0.6643, 0.9982], ["Ga", 0.8366, 0.1692, 0.0016], ["N", 0.1665, 0.668, 0.0141], ["N", 0.3341, 0.0023, 0.0133], ["N", 0.1683, 0.1678, 0.013], ["N", 0.3321, 0.5012, 0.0128], ["N", 0.4997, 0.8345, 0.0131], ["N", 0.4989, 0.3333, 0.0132], ["N", 0.6696, 0.6673, 0.0123], ["N", 0.83, 0.9981, 0.0131], ["N", 0.6686, 0.169, 0.0124], ["N", 0.833, 0.4993, 0.0131], ["N", 0.9972, 0.8327, 0.0126], ["N", 0.0024, 0.3319, 0.014], ["Ga", 0.1671, 0.667, 0.053], ["Ga", 0.3334, 0.0005, 0.0527], ["Ga", 0.1675, 0.1672, 0.0527], ["Ga", 0.3333, 0.5004, 0.0525], ["Ga", 0.4999, 0.8333, 0.0526], ["Ga", 0.4999, 0.3332, 0.0526], ["Ga", 0.6677, 0.6668, 0.0522], ["Ga", 0.8325, 0.9993, 0.0528], ["Ga", 0.6669, 0.1673, 0.0525], ["Ga", 0.8331, 0.5002, 0.0525], ["Ga", 0.9992, 0.8324, 0.0524], ["Ga", 0.0007, 0.3333, 0.0533], ["N", 0.0, 0.5, 0.0656], ["N", 0.1667, 0.8333, 0.0656], ["N", 0.0, 0.0, 0.0656], ["N", 0.1667, 0.3333, 0.0656], ["N", 0.3333, 0.6667, 0.0656], ["N", 0.3333, 0.1667, 0.0656], ["N", 0.5, 0.5, 0.0656], ["N", 0.6667, 0.8333, 0.0656], ["N", 0.5, 0.0, 0.0656], ["N", 0.6667, 0.3333, 0.0656], ["N", 0.8333, 0.6667, 0.0656], ["N", 0.8333, 0.1667, 0.0656], ["Ga", 0.0, 0.5, 0.1052], ["Ga", 0.1667, 0.8333, 0.1052], ["Ga", 0.0, 0.0, 0.1052], ["Ga", 0.1667, 0.3333, 0.1052], ["Ga", 0.3333, 0.6667, 0.1052], ["Ga", 0.3333, 0.1667, 0.1052], ["Ga", 0.5, 0.5, 0.1052], ["Ga", 0.6667, 0.8333, 0.1052], ["Ga", 0.5, 0.0, 0.1052], ["Ga", 0.6667, 0.3333, 0.1052], ["Ga", 0.8333, 0.6667, 0.1052], ["Ga", 0.8333, 0.1667, 0.1052], ["N", 0.1667, 0.6667, 0.1182], ["N", 0.3333, 1.0, 0.1182], ["N", 0.1667, 0.1667, 0.1182], ["N", 0.3333, 0.5, 0.1182], ["N", 0.5, 0.8333, 0.1182], ["N", 0.5, 0.3333, 0.1182], ["N", 0.6667, 0.6667, 0.1182], ["N", 0.8333, 1.0, 0.1182], ["N", 0.6667, 0.1667, 0.1182], ["N", 0.8333, 0.5, 0.1182], ["N", 0.0, 0.8333, 0.1182], ["N", 1.0, 0.3333, 0.1182], ["Ga", 0.1667, 0.6667, 0.1578], ["Ga", 0.3333, 1.0, 0.1578], ["Ga", 0.1667, 0.1667, 0.1578], ["Ga", 0.3333, 0.5, 0.1578], ["Ga", 0.5, 0.8333, 0.1578], ["Ga", 0.5, 0.3333, 0.1578], ["Ga", 0.6667, 0.6667, 0.1578], ["Ga", 0.8333, 1.0, 0.1578], ["Ga", 0.6667, 0.1667, 0.1578], ["Ga", 0.8333, 0.5, 0.1578], ["Ga", 0.0, 0.8333, 0.1578], ["Ga", 1.0, 0.3333, 0.1578], ["N", 0.0, 0.5, 0.1708], ["N", 0.1667, 0.8333, 0.1708], ["N", 0.0, 0.0, 0.1708], ["N", 0.1667, 0.3333, 0.1708], ["N", 0.3333, 0.6667, 0.1708], ["N", 0.3333, 0.1667, 0.1708], ["N", 0.5, 0.5, 0.1708], ["N", 0.6667, 0.8333, 0.1708], ["N", 0.5, 0.0, 0.1708], ["N", 0.6667, 0.3333, 0.1708], ["N", 0.8333, 0.6667, 0.1708], ["N", 0.8333, 0.1667, 0.1708], ["Ga", 0.0, 0.5, 0.2104], ["Ga", 0.1667, 0.8333, 0.2104], ["Ga", 0.0, 0.0, 0.2104], ["Ga", 0.1667, 0.3333, 0.2104], ["Ga", 0.3333, 0.6667, 0.2104], ["Ga", 0.3333, 0.1667, 0.2104], ["Ga", 0.5, 0.5, 0.2104], ["Ga", 0.6667, 0.8333, 0.2104], ["Ga", 0.5, 0.0, 0.2104], ["Ga", 0.6667, 0.3333, 0.2104], ["Ga", 0.8333, 0.6667, 0.2104], ["Ga", 0.8333, 0.1667, 0.2104], ["N", 0.1667, 0.6667, 0.2234], ["N", 0.3333, 1.0, 0.2234], ["N", 0.1667, 0.1667, 0.2234], ["N", 0.3333, 0.5, 0.2234], ["N", 0.5, 0.8333, 0.2234], ["N", 0.5, 0.3333, 0.2234], ["N", 0.6667, 0.6667, 0.2234], ["N", 0.8333, 1.0, 0.2234], ["N", 0.6667, 0.1667, 0.2234], ["N", 0.8333, 0.5, 0.2234], ["N", 0.0, 0.8333, 0.2234], ["N", 1.0, 0.3333, 0.2234], ["H", 0.3333, 1.0, 0.244], ["H", 0.1667, 0.1667, 0.244], ["H", 0.3333, 0.5, 0.244], ["H", 0.5, 0.8333, 0.244], ["H", 0.6667, 0.6667, 0.244], ["H", 0.6667, 0.1667, 0.244], ["H", 0.8333, 0.5, 0.244], ["H", 0.0, 0.8333, 0.244], ["H", 1.0, 0.3333, 0.244], ["Zn", 0.5863, 0.1296, 0.7295], ["Zn", 0.9528, 0.9439, 0.6764], ["Ge", 0.2638, 0.9544, 0.7595], ["O", 0.6372, 0.4318, 0.8019], ["Zn", 0.7558, 0.0842, 0.6803], ["Zn", 0.5242, 0.9893, 0.8881], ["O", 0.1163, 0.8109, 0.745], ["O", 0.3923, 0.3201, 0.6598], ["O", 0.4986, 0.9748, 0.6039], ["O", 0.176, 0.4559, 0.6548], ["O", 0.9353, 0.4733, 0.7239], ["Zn", 0.5014, 0.4639, 0.8418], ["Zn", 0.6949, 0.0756, 0.7845], ["O", 0.375, 0.5325, 0.8632], ["Ge", 0.4223, 0.6877, 0.8449], ["Zn", 0.4173, 0.8065, 0.7287], ["O", 0.8553, 0.8163, 0.6464], ["O", 0.5769, 0.0161, 0.699], ["O", 0.0666, 0.919, 0.9161], ["O", 0.8212, 0.4607, 0.9102], ["Zn", 0.5149, 0.3198, 0.6267], ["O", 0.2485, 0.0838, 0.8743], ["O", 0.9557, 0.5725, 0.6583], ["Ge", 0.6117, 0.771, 0.9295], ["Zn", 0.7247, 0.3033, 0.8872], ["Ge", 0.648, 0.3179, 0.8254], ["O", 0.6792, 0.5097, 0.6477], ["Zn", 0.677, 0.6543, 0.6229], ["O", 0.1713, 0.8456, 0.9643], ["O", 0.4529, 0.6495, 0.9158], ["O", 0.6655, 0.8131, 0.6051], ["O", 0.3301, 0.1605, 0.6061], ["Zn", 0.1694, 0.5229, 0.9451], ["Zn", 0.0944, 0.1332, 0.7495], ["O", 0.9921, 0.8054, 0.694], ["Zn", 0.6399, 0.5055, 0.9412], ["Zn", 0.1174, 0.3032, 0.6809], ["Zn", 0.201, 0.4119, 0.827], ["O", 0.1587, 0.3209, 0.9603], ["Zn", 0.5066, 0.1796, 0.9433], ["O", 0.0194, 0.7168, 0.8744], ["Zn", 0.9867, 0.8306, 0.6189], ["O", 0.7933, 0.6305, 0.7493], ["Zn", 0.9458, 0.8081, 0.7328], ["O", 0.2533, 0.8892, 0.7932], ["Zn", 0.8444, 0.2451, 0.8402], ["Zn", 0.5173, 0.8277, 0.627], ["Zn", 0.822, 0.985, 0.6228], ["O", 0.4179, 0.9702, 0.7463], ["Zn", 0.3032, 0.6587, 0.6705], ["O", 0.4936, 0.4906, 0.6076], ["O", 0.6958, 0.2021, 0.8114], ["O", 0.6581, 0.3412, 0.9621], ["Zn", 0.9065, 0.7687, 0.9307], ["Zn", 0.171, 0.0025, 0.948], ["O", 0.4887, 0.2458, 0.8446], ["O", 0.5043, 0.1459, 0.644], ["Zn", 0.1691, 0.8212, 0.6845], ["O", 0.503, 0.0139, 0.9626], ["Zn", 0.3294, 0.7592, 0.7898], ["Zn", 0.3187, 0.6927, 0.8971], ["Ge", 0.0009, 0.1654, 0.9479], ["Ge", 0.2727, 0.1754, 0.6793], ["O", 0.332, 0.8753, 0.9092], ["Zn", 0.6717, 0.0291, 0.9483], ["O", 0.4311, 0.4571, 0.751], ["Zn", 0.1826, 0.8822, 0.8881], ["Zn", 0.3258, 0.8395, 0.9472], ["O", 0.2642, 0.1145, 0.7558], ["O", 0.2402, 0.2564, 0.7071], ["O", 0.2852, 0.8224, 0.6526], ["Zn", 0.851, 0.4584, 0.9474], ["Zn", 0.1668, 0.1617, 0.6202], ["O", 0.6889, 0.0077, 0.6448], ["O", 0.8354, 0.6372, 0.9608], ["Zn", 0.8432, 0.6316, 0.8538], ["Zn", 0.4586, 0.0271, 0.6739], ["O", 0.4943, 0.5039, 0.9637], ["Zn", 0.6603, 0.1449, 0.6227], ["O", 0.5455, 0.1642, 0.9059], ["Zn", 0.2921, 0.1593, 0.8327], ["O", 0.014, 0.5119, 0.6064], ["Zn", 0.4012, 0.2807, 0.7348], ["Zn", 0.9542, 0.4483, 0.6834], ["Zn", 0.1701, 0.6833, 0.6238], ["Zn", 0.8158, 0.0449, 0.886], ["O", 0.597, 0.7517, 0.8351], ["O", 0.1222, 0.0442, 0.8164], ["O", 0.8531, 0.1658, 0.9628], ["O", 0.9299, 0.2653, 0.6912], ["O", 0.6511, 0.549, 0.8652], ["O", 0.4837, 0.6878, 0.6586], ["Zn", 0.5444, 0.4706, 0.6769], ["O", 0.8395, 0.6552, 0.603], ["Zn", 0.0684, 0.0498, 0.8874], ["Ge", 0.648, 0.8199, 0.8021], ["O", 0.7527, 0.1288, 0.747], ["Zn", 0.6241, 0.7688, 0.6875], ["Zn", 0.4274, 0.2238, 0.8874], ["O", 0.4154, 0.812, 0.8655], ["Zn", 0.4793, 0.4558, 0.7882], ["O", 0.3325, 0.665, 0.6077], ["O", 0.3477, 0.3661, 0.8175], ["O", 0.0193, 0.2666, 0.8322], ["Zn", 0.0051, 0.5695, 0.8949], ["Zn", 0.0279, 0.3555, 0.6215], ["O", 0.5796, 0.7839, 0.7277], ["Zn", 0.3391, 0.5037, 0.6258], ["O", 0.0924, 0.305, 0.7503], ["O", 0.6573, 0.8454, 0.9624], ["O", 0.2965, 0.6196, 0.8186], ["O", 0.9949, 0.0059, 0.6049], ["O", 0.296, 0.0384, 0.689], ["O", 0.0048, 0.4768, 0.9656], ["O", 0.1605, 0.8438, 0.6059], ["O", 0.1458, 0.5398, 0.9079], ["O", 0.801, 0.9835, 0.8025], ["O", 0.3232, 0.6776, 0.9632], ["Zn", 0.2632, 0.4732, 0.7521], ["Zn", 0.0815, 0.8592, 0.8114], ["O", 0.2706, 0.647, 0.7563], ["O", 0.1135, 0.1237, 0.6604], ["Zn", 0.3484, 0.9955, 0.6217], ["Zn", 0.5221, 0.5481, 0.8918], ["O", 0.8581, 0.1866, 0.607], ["O", 0.9109, 0.7009, 0.8176], ["O", 0.248, 0.7131, 0.7035], ["O", 0.6311, 0.673, 0.7845], ["Zn", 0.8366, 0.655, 0.6719], ["Zn", 0.966, 0.0654, 0.8275], ["O", 0.3355, 0.1719, 0.961], ["O", 0.7121, 0.6953, 0.92], ["O", 0.682, 0.3282, 0.606], ["O", 0.6658, 0.61, 0.7], ["O", 0.1786, 0.3325, 0.6059], ["O", 0.9916, 0.1504, 0.9135], ["O", 0.916, 0.99, 0.8643], ["O", 0.4632, 0.3748, 0.9134], ["Zn", 0.1148, 0.6377, 0.7347], ["Zn", 0.754, 0.4671, 0.7295], ["Zn", 0.9276, 0.2893, 0.7336], ["O", 0.8004, 0.9453, 0.6938], ["Zn", 0.7651, 0.9609, 0.7331], ["Zn", 0.7903, 0.6267, 0.7884], ["O", 0.7866, 0.3979, 0.8495], ["O", 0.5805, 0.3004, 0.7262], ["O", 0.5348, 0.8759, 0.7895], ["O", 0.6575, 0.9369, 0.9137], ["Zn", 0.3456, 0.3493, 0.9445], ["O", 0.9301, 0.9615, 0.7459], ["Zn", 0.8344, 0.4976, 0.6246], ["O", 0.723, 0.1373, 0.872], ["O", 0.009, 0.0248, 0.9638], ["Zn", 0.6147, 0.6365, 0.7402]]}, "structure_after_r2scan": {"lattice_angstrom": [[9.567, 5.524, 0.0], [-9.567, 5.524, 0.0], [0.0, 0.0, 49.378]], "sites_fractional": [["Ga", 0.0025, 0.5023, 0.5685], ["Ga", 0.1667, 0.8365, 0.5675], ["Ga", 0.9988, 0.0012, 0.567], ["Ga", 0.1699, 0.3338, 0.5676], ["Ga", 0.3355, 0.6668, 0.5692], ["Ga", 0.3351, 0.1658, 0.5685], ["Ga", 0.4987, 0.4975, 0.5692], ["Ga", 0.6659, 0.8289, 0.5677], ["Ga", 0.5012, 0.9946, 0.5674], ["Ga", 0.6697, 0.3319, 0.5686], ["Ga", 0.8336, 0.6626, 0.5662], ["Ga", 0.8382, 0.1706, 0.5694], ["N", 0.1691, 0.6693, 0.5558], ["N", 0.3357, 0.0002, 0.5551], ["N", 0.1685, 0.1664, 0.555], ["N", 0.3348, 0.5007, 0.5553], ["N", 0.5004, 0.8288, 0.5546], ["N", 0.5021, 0.3325, 0.5558], ["N", 0.6658, 0.6625, 0.5549], ["N", 0.8317, 0.0008, 0.5555], ["N", 0.6688, 0.1647, 0.5556], ["N", 0.8355, 0.4967, 0.5546], ["N", 0.9996, 0.8344, 0.5546], ["N", 0.0035, 0.3359, 0.5555], ["Ga", 0.1672, 0.6669, 0.516], ["Ga", 0.3338, 0.0004, 0.5157], ["Ga", 0.1673, 0.1669, 0.5156], ["Ga", 0.3339, 0.5006, 0.5159], ["Ga", 0.4997, 0.8323, 0.5156], ["Ga", 0.5005, 0.3335, 0.5162], ["Ga", 0.6659, 0.6658, 0.5156], ["Ga", 0.8326, 0.0004, 0.5159], ["Ga", 0.6673, 0.1666, 0.5161], ["Ga", 0.8336, 0.499, 0.5155], ["Ga", 0.0, 0.8336, 0.5153], ["Ga", 0.0003, 0.3337, 0.5159], ["N", 0.0, 0.5, 0.5027], ["N", 0.1667, 0.8333, 0.5027], ["N", 0.0, 0.0, 0.5027], ["N", 0.1667, 0.3333, 0.5027], ["N", 0.3333, 0.6667, 0.5027], ["N", 0.3333, 0.1667, 0.5027], ["N", 0.5, 0.5, 0.5027], ["N", 0.6667, 0.8333, 0.5027], ["N", 0.5, 0.0, 0.5027], ["N", 0.6667, 0.3333, 0.5027], ["N", 0.8333, 0.6667, 0.5027], ["N", 0.8333, 0.1667, 0.5027], ["Ga", 0.0, 0.5, 0.463], ["Ga", 0.1667, 0.8333, 0.463], ["Ga", 0.0, 0.0, 0.463], ["Ga", 0.1667, 0.3333, 0.463], ["Ga", 0.3333, 0.6667, 0.463], ["Ga", 0.3333, 0.1667, 0.463], ["Ga", 0.5, 0.5, 0.463], ["Ga", 0.6667, 0.8333, 0.463], ["Ga", 0.5, 0.0, 0.463], ["Ga", 0.6667, 0.3333, 0.463], ["Ga", 0.8333, 0.6667, 0.463], ["Ga", 0.8333, 0.1667, 0.463], ["N", 0.1667, 0.6667, 0.4501], ["N", 0.3333, 1.0, 0.4501], ["N", 0.1667, 0.1667, 0.4501], ["N", 0.3333, 0.5, 0.4501], ["N", 0.5, 0.8333, 0.4501], ["N", 0.5, 0.3333, 0.4501], ["N", 0.6667, 0.6667, 0.4501], ["N", 0.8333, 1.0, 0.4501], ["N", 0.6667, 0.1667, 0.4501], ["N", 0.8333, 0.5, 0.4501], ["N", 0.0, 0.8333, 0.4501], ["N", 1.0, 0.3333, 0.4501], ["Ga", 0.1667, 0.6667, 0.4104], ["Ga", 0.3333, 1.0, 0.4104], ["Ga", 0.1667, 0.1667, 0.4104], ["Ga", 0.3333, 0.5, 0.4104], ["Ga", 0.5, 0.8333, 0.4104], ["Ga", 0.5, 0.3333, 0.4104], ["Ga", 0.6667, 0.6667, 0.4104], ["Ga", 0.8333, 1.0, 0.4104], ["Ga", 0.6667, 0.1667, 0.4104], ["Ga", 0.8333, 0.5, 0.4104], ["Ga", 0.0, 0.8333, 0.4104], ["Ga", 1.0, 0.3333, 0.4104], ["N", 0.0, 0.5, 0.3975], ["N", 0.1667, 0.8333, 0.3975], ["N", 0.0, 0.0, 0.3975], ["N", 0.1667, 0.3333, 0.3975], ["N", 0.3333, 0.6667, 0.3975], ["N", 0.3333, 0.1667, 0.3975], ["N", 0.5, 0.5, 0.3975], ["N", 0.6667, 0.8333, 0.3975], ["N", 0.5, 0.0, 0.3975], ["N", 0.6667, 0.3333, 0.3975], ["N", 0.8333, 0.6667, 0.3975], ["N", 0.8333, 0.1667, 0.3975], ["Ga", 0.0, 0.5, 0.3578], ["Ga", 0.1667, 0.8333, 0.3578], ["Ga", 0.0, 0.0, 0.3578], ["Ga", 0.1667, 0.3333, 0.3578], ["Ga", 0.3333, 0.6667, 0.3578], ["Ga", 0.3333, 0.1667, 0.3578], ["Ga", 0.5, 0.5, 0.3578], ["Ga", 0.6667, 0.8333, 0.3578], ["Ga", 0.5, 0.0, 0.3578], ["Ga", 0.6667, 0.3333, 0.3578], ["Ga", 0.8333, 0.6667, 0.3578], ["Ga", 0.8333, 0.1667, 0.3578], ["N", 0.1667, 0.6667, 0.3449], ["N", 0.3333, 1.0, 0.3449], ["N", 0.1667, 0.1667, 0.3449], ["N", 0.3333, 0.5, 0.3449], ["N", 0.5, 0.8333, 0.3449], ["N", 0.5, 0.3333, 0.3449], ["N", 0.6667, 0.6667, 0.3449], ["N", 0.8333, 1.0, 0.3449], ["N", 0.6667, 0.1667, 0.3449], ["N", 0.8333, 0.5, 0.3449], ["N", 0.0, 0.8333, 0.3449], ["N", 1.0, 0.3333, 0.3449], ["H", 0.3333, 1.0, 0.3242], ["H", 0.1667, 0.1667, 0.3242], ["H", 0.3333, 0.5, 0.3242], ["H", 0.5, 0.8333, 0.3242], ["H", 0.6667, 0.6667, 0.3242], ["H", 0.6667, 0.1667, 0.3242], ["H", 0.8333, 0.5, 0.3242], ["H", 0.0, 0.8333, 0.3242], ["H", 1.0, 0.3333, 0.3242], ["Ga", 0.0044, 0.5024, 0.0016], ["Ga", 0.1674, 0.8347, 0.0006], ["Ga", 0.0001, 0.0027, 0.0015], ["Ga", 0.1703, 0.3367, 0.0006], ["Ga", 0.3342, 0.6716, 0.9996], ["Ga", 0.3367, 0.1698, 0.9997], ["Ga", 0.5031, 0.504, 0.9997], ["Ga", 0.665, 0.8323, 0.0001], ["Ga", 0.5015, 0.004, 0.0006], ["Ga", 0.6677, 0.3378, 0.9996], ["Ga", 0.8366, 0.6666, 0.9981], ["Ga", 0.8385, 0.1714, 0.0016], ["N", 0.1683, 0.67, 0.014], ["N", 0.3358, 0.0042, 0.0132], ["N", 0.1701, 0.1699, 0.0129], ["N", 0.3347, 0.5036, 0.0125], ["N", 0.5016, 0.8369, 0.0131], ["N", 0.5009, 0.3356, 0.013], ["N", 0.6713, 0.6696, 0.0124], ["N", 0.832, 0.0005, 0.0131], ["N", 0.6708, 0.1712, 0.0125], ["N", 0.8352, 0.5015, 0.013], ["N", 0.9991, 0.8351, 0.0126], ["N", 0.0047, 0.334, 0.014], ["Ga", 0.1672, 0.6673, 0.0529], ["Ga", 0.3336, 0.0007, 0.0526], ["Ga", 0.1678, 0.1675, 0.0526], ["Ga", 0.3336, 0.5007, 0.0523], ["Ga", 0.4999, 0.8336, 0.0525], ["Ga", 0.5, 0.3335, 0.0524], ["Ga", 0.6678, 0.6671, 0.0521], ["Ga", 0.8327, 0.9996, 0.0527], ["Ga", 0.667, 0.1675, 0.0525], ["Ga", 0.8332, 0.5004, 0.0524], ["Ga", 0.9993, 0.8326, 0.0523], ["Ga", 0.0009, 0.3335, 0.0532], ["N", 0.0, 0.5, 0.0656], ["N", 0.1667, 0.8333, 0.0656], ["N", 0.0, 0.0, 0.0656], ["N", 0.1667, 0.3333, 0.0656], ["N", 0.3333, 0.6667, 0.0656], ["N", 0.3333, 0.1667, 0.0656], ["N", 0.5, 0.5, 0.0656], ["N", 0.6667, 0.8333, 0.0656], ["N", 0.5, 0.0, 0.0656], ["N", 0.6667, 0.3333, 0.0656], ["N", 0.8333, 0.6667, 0.0656], ["N", 0.8333, 0.1667, 0.0656], ["Ga", 0.0, 0.5, 0.1052], ["Ga", 0.1667, 0.8333, 0.1052], ["Ga", 0.0, 0.0, 0.1052], ["Ga", 0.1667, 0.3333, 0.1052], ["Ga", 0.3333, 0.6667, 0.1052], ["Ga", 0.3333, 0.1667, 0.1052], ["Ga", 0.5, 0.5, 0.1052], ["Ga", 0.6667, 0.8333, 0.1052], ["Ga", 0.5, 0.0, 0.1052], ["Ga", 0.6667, 0.3333, 0.1052], ["Ga", 0.8333, 0.6667, 0.1052], ["Ga", 0.8333, 0.1667, 0.1052], ["N", 0.1667, 0.6667, 0.1182], ["N", 0.3333, 1.0, 0.1182], ["N", 0.1667, 0.1667, 0.1182], ["N", 0.3333, 0.5, 0.1182], ["N", 0.5, 0.8333, 0.1182], ["N", 0.5, 0.3333, 0.1182], ["N", 0.6667, 0.6667, 0.1182], ["N", 0.8333, 1.0, 0.1182], ["N", 0.6667, 0.1667, 0.1182], ["N", 0.8333, 0.5, 0.1182], ["N", 0.0, 0.8333, 0.1182], ["N", 1.0, 0.3333, 0.1182], ["Ga", 0.1667, 0.6667, 0.1578], ["Ga", 0.3333, 1.0, 0.1578], ["Ga", 0.1667, 0.1667, 0.1578], ["Ga", 0.3333, 0.5, 0.1578], ["Ga", 0.5, 0.8333, 0.1578], ["Ga", 0.5, 0.3333, 0.1578], ["Ga", 0.6667, 0.6667, 0.1578], ["Ga", 0.8333, 1.0, 0.1578], ["Ga", 0.6667, 0.1667, 0.1578], ["Ga", 0.8333, 0.5, 0.1578], ["Ga", 0.0, 0.8333, 0.1578], ["Ga", 1.0, 0.3333, 0.1578], ["N", 0.0, 0.5, 0.1708], ["N", 0.1667, 0.8333, 0.1708], ["N", 0.0, 0.0, 0.1708], ["N", 0.1667, 0.3333, 0.1708], ["N", 0.3333, 0.6667, 0.1708], ["N", 0.3333, 0.1667, 0.1708], ["N", 0.5, 0.5, 0.1708], ["N", 0.6667, 0.8333, 0.1708], ["N", 0.5, 0.0, 0.1708], ["N", 0.6667, 0.3333, 0.1708], ["N", 0.8333, 0.6667, 0.1708], ["N", 0.8333, 0.1667, 0.1708], ["Ga", 0.0, 0.5, 0.2104], ["Ga", 0.1667, 0.8333, 0.2104], ["Ga", 0.0, 0.0, 0.2104], ["Ga", 0.1667, 0.3333, 0.2104], ["Ga", 0.3333, 0.6667, 0.2104], ["Ga", 0.3333, 0.1667, 0.2104], ["Ga", 0.5, 0.5, 0.2104], ["Ga", 0.6667, 0.8333, 0.2104], ["Ga", 0.5, 0.0, 0.2104], ["Ga", 0.6667, 0.3333, 0.2104], ["Ga", 0.8333, 0.6667, 0.2104], ["Ga", 0.8333, 0.1667, 0.2104], ["N", 0.1667, 0.6667, 0.2234], ["N", 0.3333, 1.0, 0.2234], ["N", 0.1667, 0.1667, 0.2234], ["N", 0.3333, 0.5, 0.2234], ["N", 0.5, 0.8333, 0.2234], ["N", 0.5, 0.3333, 0.2234], ["N", 0.6667, 0.6667, 0.2234], ["N", 0.8333, 1.0, 0.2234], ["N", 0.6667, 0.1667, 0.2234], ["N", 0.8333, 0.5, 0.2234], ["N", 0.0, 0.8333, 0.2234], ["N", 1.0, 0.3333, 0.2234], ["H", 0.3333, 1.0, 0.244], ["H", 0.1667, 0.1667, 0.244], ["H", 0.3333, 0.5, 0.244], ["H", 0.5, 0.8333, 0.244], ["H", 0.6667, 0.6667, 0.244], ["H", 0.6667, 0.1667, 0.244], ["H", 0.8333, 0.5, 0.244], ["H", 0.0, 0.8333, 0.244], ["H", 1.0, 0.3333, 0.244], ["Zn", 0.5835, 0.1235, 0.7322], ["Zn", 0.9499, 0.9426, 0.6771], ["Ge", 0.2579, 0.9514, 0.7599], ["O", 0.6417, 0.4391, 0.8018], ["Zn", 0.7589, 0.0871, 0.6808], ["Zn", 0.528, 0.9989, 0.8884], ["O", 0.1091, 0.8064, 0.7461], ["O", 0.3846, 0.3208, 0.6581], ["O", 0.4972, 0.974, 0.6043], ["O", 0.1747, 0.4546, 0.6542], ["O", 0.9302, 0.4652, 0.7271], ["Zn", 0.5053, 0.4796, 0.8417], ["Zn", 0.6948, 0.0802, 0.7866], ["O", 0.376, 0.5388, 0.8639], ["Ge", 0.4201, 0.6926, 0.8455], ["Zn", 0.4055, 0.7941, 0.7304], ["O", 0.8552, 0.8186, 0.6464], ["O", 0.5833, 0.0286, 0.6994], ["O", 0.0685, 0.9244, 0.9159], ["O", 0.8166, 0.4763, 0.911], ["Zn", 0.5132, 0.3205, 0.6267], ["O", 0.2491, 0.0923, 0.8739], ["O", 0.9278, 0.5527, 0.6608], ["Ge", 0.6142, 0.7777, 0.9297], ["Zn", 0.725, 0.3149, 0.8878], ["Ge", 0.6498, 0.3271, 0.8262], ["O", 0.667, 0.5105, 0.6469], ["Zn", 0.6751, 0.6556, 0.6223], ["O", 0.1733, 0.8497, 0.9641], ["O", 0.4553, 0.6585, 0.9157], ["O", 0.6649, 0.8145, 0.605], ["O", 0.329, 0.1592, 0.6062], ["Zn", 0.1736, 0.532, 0.9446], ["Zn", 0.0821, 0.1217, 0.7549], ["O", 0.9886, 0.8034, 0.6942], ["Zn", 0.6452, 0.5092, 0.9391], ["Zn", 0.1165, 0.308, 0.6816], ["Zn", 0.2006, 0.4179, 0.8268], ["O", 0.1629, 0.3252, 0.9603], ["Zn", 0.5095, 0.1854, 0.9433], ["O", 0.0269, 0.7275, 0.8725], ["Zn", 0.9867, 0.8308, 0.6193], ["O", 0.7868, 0.6268, 0.7488], ["Zn", 0.9412, 0.8058, 0.7328], ["O", 0.2518, 0.892, 0.7938], ["Zn", 0.8479, 0.2564, 0.8411], ["Zn", 0.5173, 0.8282, 0.6275], ["Zn", 0.8232, 0.9829, 0.6237], ["O", 0.4081, 0.9627, 0.7457], ["Zn", 0.2952, 0.6564, 0.6702], ["O", 0.4902, 0.4915, 0.6067], ["O", 0.6964, 0.2093, 0.8126], ["O", 0.6633, 0.3443, 0.9621], ["Zn", 0.9095, 0.7776, 0.9316], ["Zn", 0.1744, 0.0072, 0.9476], ["O", 0.49, 0.2557, 0.8451], ["O", 0.5043, 0.1464, 0.644], ["Zn", 0.1655, 0.8187, 0.6847], ["O", 0.5063, 0.0194, 0.9626], ["Zn", 0.3269, 0.7617, 0.7905], ["Zn", 0.3203, 0.7027, 0.8973], ["Ge", 0.0049, 0.1707, 0.9479], ["Ge", 0.2683, 0.1794, 0.6787], ["O", 0.3351, 0.8855, 0.9091], ["Zn", 0.6758, 0.0367, 0.9483], ["O", 0.4291, 0.4575, 0.7512], ["Zn", 0.1857, 0.8918, 0.8876], ["Zn", 0.3298, 0.847, 0.947], ["O", 0.2562, 0.1096, 0.7556], ["O", 0.2463, 0.2668, 0.7064], ["O", 0.2685, 0.81, 0.6522], ["Zn", 0.8562, 0.4665, 0.9477], ["Zn", 0.1661, 0.1629, 0.6204], ["O", 0.6905, 0.0078, 0.6453], ["O", 0.8391, 0.6432, 0.9609], ["Zn", 0.8461, 0.648, 0.854], ["Zn", 0.4664, 0.0508, 0.6765], ["O", 0.5017, 0.5085, 0.9632], ["Zn", 0.6607, 0.1444, 0.623], ["O", 0.5468, 0.1733, 0.9058], ["Zn", 0.2937, 0.172, 0.8327], ["O", 0.0114, 0.5122, 0.6067], ["Zn", 0.3937, 0.2786, 0.7352], ["Zn", 0.9378, 0.4409, 0.6866], ["Zn", 0.1712, 0.6833, 0.622], ["Zn", 0.8166, 0.0506, 0.8859], ["O", 0.5901, 0.744, 0.8344], ["O", 0.1254, 0.057, 0.8153], ["O", 0.857, 0.1708, 0.9628], ["O", 0.9311, 0.2655, 0.693], ["O", 0.6548, 0.559, 0.8654], ["O", 0.4791, 0.6874, 0.6587], ["Zn", 0.5287, 0.4841, 0.6744], ["O", 0.8392, 0.6554, 0.6031], ["Zn", 0.07, 0.0582, 0.8877], ["Ge", 0.6466, 0.822, 0.8022], ["O", 0.7505, 0.1255, 0.7489], ["Zn", 0.6198, 0.7771, 0.6878], ["Zn", 0.4294, 0.2324, 0.8867], ["O", 0.4209, 0.8215, 0.8657], ["Zn", 0.4856, 0.4646, 0.788], ["O", 0.3325, 0.6647, 0.607], ["O", 0.3517, 0.3778, 0.8174], ["O", 0.0195, 0.2726, 0.8319], ["Zn", 0.0019, 0.5812, 0.8948], ["Zn", 0.0261, 0.3563, 0.6225], ["O", 0.5732, 0.7841, 0.7279], ["Zn", 0.3353, 0.5017, 0.6253], ["O", 0.0894, 0.2974, 0.7533], ["O", 0.6604, 0.852, 0.9627], ["O", 0.2909, 0.6246, 0.82], ["O", 0.9949, 0.0058, 0.6048], ["O", 0.2899, 0.0393, 0.6873], ["O", 0.0091, 0.481, 0.9654], ["O", 0.1601, 0.8456, 0.6054], ["O", 0.1441, 0.5517, 0.9078], ["O", 0.7982, 0.9867, 0.804], ["O", 0.3277, 0.6842, 0.963], ["Zn", 0.2587, 0.468, 0.7541], ["Zn", 0.0831, 0.8693, 0.812], ["O", 0.2645, 0.6419, 0.7578], ["O", 0.1071, 0.1248, 0.6606], ["Zn", 0.346, 0.9922, 0.623], ["Zn", 0.5243, 0.5573, 0.8918], ["O", 0.8568, 0.1876, 0.6072], ["O", 0.9082, 0.7155, 0.8175], ["O", 0.2404, 0.7067, 0.7041], ["O", 0.6314, 0.679, 0.7837], ["Zn", 0.8242, 0.6505, 0.6732], ["Zn", 0.9661, 0.0705, 0.828], ["O", 0.3377, 0.176, 0.961], ["O", 0.7163, 0.7046, 0.92], ["O", 0.68, 0.3278, 0.606], ["O", 0.6549, 0.6152, 0.6985], ["O", 0.1749, 0.3317, 0.6055], ["O", 0.9967, 0.158, 0.9135], ["O", 0.9154, 0.9927, 0.8645], ["O", 0.4658, 0.3823, 0.9131], ["Zn", 0.1088, 0.6341, 0.736], ["Zn", 0.7485, 0.4527, 0.7342], ["Zn", 0.9274, 0.2832, 0.7357], ["O", 0.8005, 0.9473, 0.6951], ["Zn", 0.7597, 0.9573, 0.7345], ["Zn", 0.7921, 0.6373, 0.7879], ["O", 0.7889, 0.4065, 0.8503], ["O", 0.574, 0.293, 0.7295], ["O", 0.533, 0.8789, 0.7904], ["O", 0.6605, 0.9436, 0.9139], ["Zn", 0.3497, 0.3551, 0.9445], ["O", 0.9196, 0.9515, 0.7487], ["Zn", 0.8286, 0.4953, 0.6255], ["O", 0.7282, 0.1487, 0.8731], ["O", 0.011, 0.0284, 0.9637], ["Zn", 0.6097, 0.6333, 0.7385]]}, "definitions": "The barrier for holes is the channel's valence edge less the insulator's, and that for electrons is the insulator's conduction edge less the channel's. By our own rule, the glass's valence edge passes over one filled level for every 20 anions, which in oxides usually puts it 0.2 to 0.7 eV under the highest, and with nitrogen can put it further. Its conduction edge passes over up to as many empty levels that are spread over fewer than ten atoms.", "run_times": ["r²SCAN and HSE06 on the channel's crystal (4 atoms): 11 s on 16 vCPUs (Intel Xeon).", "melt, quench and vibrations of the glass with PET-MAD, 6 runs (137 atoms): 3,555 to 3,923 s each on 4 vCPUs (AMD EPYC).", "r²SCAN relaxation of the glass in the DFT code, 6 runs (137 atoms): 162 to 1,329 s each on 16 vCPUs (AMD EPYC, Intel Xeon).", "levels of the glass in the DFT code, once with HSE06 and twice with dielectric-dependent PBE0, 6 runs (137 atoms): 705 to 1,399 s each on 16 vCPUs (AMD EPYC, Intel Xeon).", "melt and quench of the insulator on the channel with PET-MAD, 10 runs (322 atoms): 790 to 1,720 s each on 16 vCPUs (AMD EPYC, Intel Xeon).", "r²SCAN relaxation of the stack in the DFT code, 10 runs (412 atoms): 434 to 1,582 s each on 16 vCPUs (Intel Xeon)."]}